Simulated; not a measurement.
{"formula": "Cr4VTe8", "space_group": "P-3m1", "property": "relaxed structure and formation energy", "method": {"name": "r²SCAN+rVV10", "program": "dft"}, "notes": ["A learned potential took the relaxation's first steps, and DFT finished it. No distortion of lower symmetry was looked for, except any that an order of spins or orbitals brings, so the crystal may be unstable against one.", "The values with spin–orbit coupling rest on a further run, with no atom moved and the spins started along c. All the others leave it out.", "The hull is built from a list of measured and predicted phases of these elements, in the same method. Most of those were relaxed by a learned potential and then loosely by DFT, which in a few left the potential's cell as it was.", "In our tests the cohesive energies of 22 transition metals missed by 0.4 eV per atom on average, and a compound carries its elements' errors in proportion.", "The states at the Fermi level are averaged over about 0.1 eV.", "A label such as Cr1 counts that element's sites, in the structure's order.", "The formation energy is relative to antiferromagnetic bcc Cr, bcc V and trigonal Te.", "Our list of phases has no other structure of this formula, so none was compared.", "r²SCAN+rVV10 can give a metal moments that are too large, or that the real one lacks, and can choose the wrong order."], "values": {"formation_energy_eV_per_atom": -0.44, "energy_above_hull_meV_per_atom": 36, "cohesive_energy_eV_per_atom": 3.51, "band_gap_eV": 0.0, "states_at_fermi_level_per_eV_per_atom": 0.3, "unenhanced_sommerfeld_coefficient_mJ_per_K2_per_mol_of_atoms": 0.71, "density_g_per_cm3": 6.47, "volume_Å3_per_atom": 25.28, "magnetic_order": "ferromagnetic", "kind_of_order_is_decided_in_this_method": true, "net_moment_μB_per_formula_unit": 13.52, "formation_energy_with_spin_orbit_eV_per_atom": -0.438, "band_gap_with_spin_orbit_eV": 0.0, "states_at_fermi_level_with_spin_orbit_per_eV_per_atom": 0.32, "dimensions_of_bonding": 3, "is_polar": false, "nearest_neighbours_Å": {"Cr–Te": 2.71, "V–Te": 2.76}, "neighbours": {"Cr1": "6 Te at 2.75 Å and 2 V at 3.08 Å [CrTe₆ octahedron]", "Cr2": "6 Te (2 at 2.71 and 4 at 2.73 Å) [CrTe₆ octahedron]", "V": "6 Te at 2.76 Å and 2 Cr at 3.08 Å [VTe₆ octahedron]", "Te1": "3 Cr at 2.71 Å", "Te2": "3 Cr (2 at 2.73 and 1 at 2.75 Å) and 1 V at 2.76 Å"}, "shortest_distances_of_other_pairs_Å": {"Cr–Cr": 3.92}, "lowest_mixture_of_other_formulas": [{"formula": "Cr5Te8", "space_group": "C2/m", "share_of_atoms": 0.5, "formation_energy_eV_per_atom": -0.442, "structure_is_from": "the Materials Project"}, {"formula": "Cr3VTe6", "space_group": "R-3", "share_of_atoms": 0.385, "formation_energy_eV_per_atom": -0.499, "structure_is_from": "our own calculations"}, {"formula": "VTe2", "space_group": "Pa-3", "share_of_atoms": 0.115, "formation_energy_eV_per_atom": -0.547, "structure_is_by_analogy": true}], "energy_above_that_mixture_meV_per_atom": 36}, "structure": {"cell": {"a": 7.85, "c": 6.16}, "sites": [["Cr", "1a", 0, 0, 0], ["Cr", "3f", 0.5, 0, 0.5], ["V", "1b", 0, 0, 0.5], ["Te", "2d", "1/3", "2/3", 0.2579], ["Te", "6i", 0.1682, 0.8318, 0.7505]], "relaxed_in": "r²SCAN+rVV10", "before_relaxation": {"source": "a calculated one, made by putting other elements into a structure from the Materials Project or the Crystallography Open Database and relaxing it with the learned potential PET-OMat", "space_group": "P-3m1", "cell": {"a": 7.904, "c": 6.067}, "sites": [["Cr", "1a", 0, 0, 0], ["Cr", "3f", 0.5, 0, 0.5], ["V", "1b", 0, 0, 0.5], ["Te", "2d", "1/3", "2/3", 0.2589], ["Te", "6i", 0.1674, 0.8326, 0.7512]]}}, "notes_on_the_results": {"notes": ["Through its 6 Te, Cr1 shares faces with 2 V, and corners with 12 Cr (Cr–Te–Cr 131°). Through its 6 Te, Cr2 shares edges with 4 Cr and 2 V, and corners with 4 Cr (Cr–Te–Cr 131°). Through its 6 Te, V shares faces with 2 Cr, and edges with 6 Cr."], "on_the_method": {"known_error": "On compounds with a large volume per atom in our tests, it missed measured formation enthalpies by 0.06 eV per atom and volumes by 1.7% on average. Its competing phases and elements may have used any of our builds. Put on one zero, their energies agreed within 0.13 meV per atom in nine of ten, but about one magnetic run in fifty ended in another state."}}, "run_times": {"relaxation_and_ground_state": ["r²SCAN+rVV10 single point, 2 runs (13 atoms, 36 k-points, spin-polarised): 17 to 18 s each on 4 vCPUs (AMD EPYC).", "r²SCAN+rVV10 single point, 12 runs (spin-polarised): from 9 s (13 atoms, 175 k-points, light settings) to 32 s (26 atoms, 100 k-points, light settings) on 16 vCPUs (AMD EPYC), summing to 3.4 min.", "r²SCAN+rVV10 relaxation, 3 runs (13 atoms, spin-polarised): from 21 s to 26 s (both of those: 144 k-points, 5 steps) on 16 vCPUs (AMD EPYC), summing to 72 s.", "r²SCAN+rVV10 single point with band energies (13 atoms, 384 k-points, bands at 116 k-points, spin-polarised): 39 s on 16 vCPUs (AMD EPYC).", "r²SCAN+rVV10 single point with density of states (13 atoms, 80 k-points, 640-point k-mesh for the density of states, spin-polarised): 21 s on 16 vCPUs (AMD EPYC).", "r²SCAN+rVV10+SOC single point with density of states (13 atoms, 80 k-points, 640-point k-mesh for the density of states): 60 s on 16 vCPUs (AMD EPYC).", "Together these used 1.8 vCPU-hours."]}}